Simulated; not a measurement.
{"formula": "Bi2W2O9", "space_group": "Pbcn", "property": "point defect", "of": {"defect": "O vacancy", "site": ["O", "8d", 0.2498, 0.0121, 0.414]}, "method": {"name": "r²SCAN supercell at one k-point, searched from several starting structures in PBEsol, corrected for its size, and set against HSE06's band edges", "program": "VASP 6.6.1, with our DFT code for the band edges and the permittivity, and pydefect 0.10.1 for the correction", "known_error": "Seven anion vacancies' levels were 0.6 eV from measured ones on average; formation energies were 0.5 eV off for Schottky and Frenkel pairs, nearly all in halides, and a like calculation of neutral oxygen vacancies was 0.8 eV off."}, "notes": ["In such a compound of Bi and W, HSE06's gap may be too wide as well as too narrow, and the levels' depths err with it. The edges' error also passes into the formation energies of charged states, and of those with a shallow or localised carrier."], "caution": "Some of these results are doubtful; see the notes after them.", "structure": {"cell": {"a": 23.837, "b": 5.437, "c": 5.458}, "sites": [["Bi", "8d", 0.1963, 0.2282, 0.134], ["W", "8d", 0.0764, 0.2543, 0.6666], ["O", "4c", 0, 0.6911, 0.25], ["O", "8d", 0.0655, 0.0423, 0.4256], ["O", "8d", 0.0879, 0.4695, 0.9937], ["O", "8d", 0.1514, 0.1809, 0.7269], ["O", "8d", 0.2498, 0.0121, 0.414]], "relaxed_in": "r²SCAN", "starting_structure": "a measured one from the Crystallography Open Database"}, "values": {"host_band_gap_eV": 3.57, "stable_charges": null, "transition_levels": [{"charges": "+2/+1", "above_valence_band_eV": null, "below_conduction_band_eV": null}], "formation_energy_with_fermi_level_at_valence_band_top_eV": {"+2": -4.1, "+1": null}, "formation_energy_with_fermi_level_in_mid_gap_eV": -0.53, "growth_for_these_energies": {"favours_the_defect": "most", "chemical_potentials_from_elements_at_0_K_eV": {"O": -2.47}, "in_equilibrium_with": ["elemental Bi", "solid WO₃ from the Materials Project"]}, "opposite_growth": {"chemical_potentials_from_elements_at_0_K_eV": {"O": -1.1}, "in_equilibrium_with": ["O₂ gas at 1000 K and 1 bar"], "adds_to_formation_energy_eV": 1.37}}, "ground_state": {"method": "r²SCAN", "program": "our DFT code", "energy_above_hull_meV_per_atom": 0, "magnetic_order": "none"}, "notes_on_the_results": {"notes": ["Charges from +2 to 0 were calculated, in a supercell of 208 atoms whose images lie 10.9 Å apart. There, at one mean-value k-point, away from Γ, VASP relaxed nine defect structures with PBEsol, and then, with r²SCAN, the best at each charge that the defect held. A relaxation stops, often at its first step in the second functional, once it is predicted to gain under 4 meV more in the first or 8 meV in the second, and that gain is counted. One that runs out of steps may have up to 50 meV left. The size correction (after Kumagai and Oba) uses a static permittivity of 31 to 56 by axis. Of three sites it is on the one that is lowest at a charge of +2, by 0.54 and 0.93 eV in PBEsol. Its other charges were started only there, and on another site its levels may differ. Of the five sites that O has, only three were calculated.", "Aligned by the mean electrostatic potential, HSE06's valence-band top lies 0.51 eV below r²SCAN's, and its conduction-band bottom 0.33 eV above r²SCAN's, whose gap is 2.73 eV with the supercell's settings. These values leave out spin–orbit coupling, which narrows the ground state's gap by 0.09 eV. Unless it is said below, a deep level stays put while those edges move, so its depth changes by that edge's shift.", "The level (+2/+1) isn't settled: at a charge of +1, the search for a trapped electron found only one that has at most a quarter of its orbital on any one atom, and whose depth this method can't give. Such a carrier can still be a small polaron that one atom shares with its neighbours. By r²SCAN or r²SCAN+rVV10, with the self-interaction taken out, most that we examined had over two thirds of their orbital on seven atoms. Whatever that state's energy, the charges +2 and 0 cross 2.82 eV above the valence-band top and 0.75 eV below the conduction-band bottom.", "At a charge of +2, its 4 nearest Bi (at first 2.18 to 2.52 Å away) move by 0.1 to 0.4 Å outwards. At a charge of 0, its 4 nearest Bi (at first 2.18 to 2.52 Å away) move by up to 0.1 Å outwards and 0.3 Å inwards.", "No run was made at a negative charge, since the search stops where PBEsol shows no level of the defect's own for more electrons, so such a state isn't ruled out.", "These further numbers aren't settled. A state at a charge of +1 isn't counted, since a carrier might trap itself more deeply. If it is counted, then by r²SCAN's own states, at +2, +1 and 0, the metastable (+2/+1) lies 0.52 eV below the conduction-band bottom. At a charge of +1 the search for a trapped electron found one that is bound by 0.38 eV, but only 23% of it lies on its leading atom. The distortion that traps the electron costs 0.42 eV, so that its light would peak at 2.77 eV.", "Whether a charge more negative than +1 is stable isn't known, since that turns on an energy that this method can't give.", "These numbers aren't settled, and are only for information. The charges that came out stable are +2 and 0. With the Fermi level at the valence-band top, the formation energy came out at −0.57 eV or less at a charge of +1 and 1.53 eV at 0. A bound isn't a run's energy, but that of the next charge with a weakly bound carrier added. Counted from the valence-band top, the runs put the level (+2/0) at 2.82 eV.", "O₂ is taken as no richer than at 1000 K and 1 bar, and all else is at 0 K. With the Fermi level less than 2.05 eV above the valence-band top its energy is below zero, so it would form until it had pushed the Fermi level back.", "The remaining notes are on the crystal's structure and ground state.", "Without spin–orbit coupling, a wide gap in r²SCAN of an oxide of Bi is typically within about 10% of the measured edge of absorption."]}, "run_times": {"this_property": ["Our DFT code, r²SCAN single point (52 atoms, 18 k-points): 34 s on 4 vCPUs (AMD EPYC).", "Our DFT code, HSE06 single point with band energies (52 atoms, 18 k-points, bands at 4 k-points): 5.3 min on 32 vCPUs (AMD EPYC).", "Our DFT code, r²SCAN single point with band energies (52 atoms, 30 k-points, bands at 4 k-points): 18 s on 16 vCPUs (AMD EPYC).", "Our DFT code, r²SCAN DFPT Γ-point phonons, permittivity and Born charges with their ground state (52 atoms, 24 k-points, further k-points of its own for the field's response): 6.8 min on 16 vCPUs (AMD EPYC).", "pydefect, finite-size charge corrections, 13 runs: 3 to 9 s each on 4 vCPUs (AMD EPYC), summing to 69 s.", "Its runs, timed or not, include those on the perfect crystal, and any on an element, but not those behind its hull of competing phases."]}}